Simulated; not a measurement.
{"formula": "Fe2NbAl", "space_group": "Fm-3m", "property": "surface energy and band edges", "of": {"face": "(1 0 0)", "termination": "half a plane of Fe, with NbAl at 1.47 Å beneath it as cut"}, "method": {"name": "r²SCAN on a slab, with HSE06 for the band edges that are marked so", "program": "dft", "known_error": "In our tests on ten faces, ionisation energies were on average 0.4 eV off in HSE06 and 0.8 in r²SCAN, and up to 1.1 and 1.7 too low (MgO), and seven faces' affinities 0.3 and 0.4 eV off on average, and up to 0.9 and 1.2; the surface energy is untested."}, "notes": ["The slab has no spin, so any moment that Fe would take up at the face is left out.", "The band edges given are the crystal's own.", "The surface stress is rough: in our test on one face of a metal, it went from 0.8 to 1.9 N/m with the mesh and the thickness.", "The cut leaves half of one plane on each side, and a face that ends in a whole plane can have very different values.", "The cut breaks 23.2 Fe–Al (2.54 Å), 23.2 Fe–Fe (2.94 Å), 23.2 Fe–Nb (2.54 Å) and 11.6 Nb–Al (2.94 Å) bonds per nm², for the two new faces together.", "The slab is bare and stoichiometric. A learned potential (PET-OMat) chose its cut and starting positions, from which r²SCAN relaxed it, with its middle held. A reconstruction may have been missed.", "The remaining notes are on the crystal's structure and ground state.", "r²SCAN puts the magnetic metals Cr, Fe and Co too low in energy beside many of their compounds, so one that has been made can seem unstable, most of all where that element is among its competing phases.", "In an intermetallic compound, boride, carbide or silicide of a transition metal, the gap in r²SCAN can be too wide as well as too narrow."], "caution": "Some of these results are doubtful; see the notes after them.", "structure": {"cell": {"a": 5.875}, "sites": [["Fe", "8c", 0.25, 0.25, 0.25], ["Nb", "4a", 0, 0, 0], ["Al", "4b", 0.5, 0.5, 0.5]], "relaxed_in": "r²SCAN", "starting_structure": "a calculated one from the Open Quantum Materials Database", "slab": {"atoms": 56, "thickness_A": 20.6, "surface_cell": {"a": 4.15, "b": 8.31, "gamma": 90.0}}}, "values": {"surface_energy_J_per_m2": 3.62, "ionisation_energy_eV": 4.16, "electron_affinity_eV": 3.56, "ionisation_energy_hse06_eV": 4.22, "electron_affinity_hse06_eV": 3.04, "work_function_eV": 4.03, "gap_at_face_eV": 0.0, "tensile_surface_stress_averaged_over_directions_N_per_m": 2.8, "outer_atoms_move_out_from_slab_middle_A": {"Fe": -0.25}}, "ground_state": {"method": "r²SCAN", "program": "dft", "energy_above_hull_meV_per_atom": 18, "magnetic_order": "none"}, "notes_on_the_results": {"notes": ["The face has states of its own at the Fermi level. Moments or a larger reconstruction could open a gap and lower the energy.", "HSE06 was run on a mesh that is coarse for a slab with no gap, so its band edges are less sure.", "HSE06 changes the step in potential across the face by 0.4 eV, far more than usual, so its band edges are less sure.", "Another cut of this face gives 3.56 J/m², as the mean of its two sides."]}, "run_times": {"this_property": ["The learned potential PET-OMat, first guess at the structure, which DFT may not use (4 atoms): 12 s on 4 vCPUs (AMD EPYC).", "The learned potential PET-OMat, screening and relaxations of candidate slabs, 3 runs (at most 128 atoms): from 31 s (1 face) to 80 s (7 faces) on 16 vCPUs (AMD EPYC), summing to 2.5 min.", "r²SCAN relaxation in a fixed cell, 12 runs (cell with vacuum): from 10 s (20 atoms, 36 k-points, 6 steps) to 72 s (56 atoms, 45 k-points, 2 steps) on 16 vCPUs, summing to 6.3 min.", "r²SCAN single point, 12 runs: from 11 s (40 atoms, 15 k-points, cell with vacuum) to 1.7 min (56 atoms, 91 k-points, cell with vacuum) on 16 vCPUs, summing to 8.8 min.", "r²SCAN single point, 10 runs: from 8 s (4 atoms, 490 k-points) to 66 s (4 atoms, 4,160 k-points) on 4 vCPUs (Intel Xeon), summing to 4.3 min.", "HSE06 single point with band energies (4 atoms, 7×7×7 k-mesh, bands at 1 k-point): 14 s on 16 vCPUs (Intel Xeon).", "r²SCAN single point with band energies (4 atoms, 7×7×7 k-mesh, bands at 1 k-point): 5 s on 4 vCPUs (Intel Xeon).", "r²SCAN single point with band energies (56 atoms, 91 k-points, bands at 26 k-points, cell with vacuum): 2.5 min on 16 vCPUs (Intel Xeon).", "HSE06 single point, 4 runs (cell with vacuum): from 61 s (20 atoms, 25 k-points) to 3.0 min (40 atoms, 15 k-points) on 16 vCPUs (Intel Xeon), summing to 7.2 min.", "Together these used 7.7 vCPU-hours.", "These runs were for 4 cuts of its faces together."]}}